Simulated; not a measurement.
{"material": "amorphous SiO₂/largely crystalline HfO₂ with an oxide layer of 50% Gd and 50% Zr", "family": "dipole layers between amorphous silica and largely crystalline hafnia", "design": {"dopant": "Gd", "codopant": "Zr", "share": 50}, "added_cations_1e14_per_cm2": {"Gd": 3.63, "Zr": 3.63}, "method": "Learned potentials made this structure. NEP89 quenched the two films, and PET-MAD relaxed them, and then, with every mass set to 25 u, melted the middle of the stack at 5000 K, held it at 3200 K for 4.5 ps, cooled it to 1400 K in 9 ps and then to 100 K, and relaxed it. r²SCAN in VASP at 420 eV (PAW, Γ point, dipole correction) then relaxed it for up to 12 steps, towards 0.12 eV/Å. Atoms tagged 0 stayed where the potentials put them, and those tagged 2 moved as one body. A threshold shift is the vacuum step of a blank, which is the same stack with a layer of HfO₂, less this stack's. The learned potential is poor for open 4f shells, so it melted Y in place of Gd, and only the DFT relaxation tells the two apart. There Gd is trivalent, with its 4f electrons held in the core, so their levels are left out of the gap. Our DFT code has no PAW file of Eu, Gd or Yb with 4f in the core, so VASP calculated these cells. The undoped ones are our DFT code's.", "check_against_measurements": "This method missed its check: for six elements, differences between mean shifts were 0.32 V off, where 0.25 was allowed and predicting no change gives 0.44. That supports a large change's direction, and not its size. The other quantities are unchecked. Measured with Gd alone, in other stacks: about −0.35 V from a cap of unknown dose, though +0.11 V without the gate's silicon overlayer (Caraveo-Frescas et al., Applied Physics Letters, 2012). No measured shift was compared for Zr.", "limits": "There is no silicon channel, gate metal or fixed charge, and the layer was put at the interface by hand. The potentials have no explicit long-range electrostatics. PET-MAD's energies favour large dipoles more than r²SCAN's do, so it probably exaggerates differences between layers. The slab's free faces can set its gap. The melt's height is fixed by an assumed volume for each oxide, which the added thickness mostly repeats.", "note": "This is one small glass. Its step scatters from glass to glass by 0.6 to 1.2 V, depending on the layer, so only the mean of many is a prediction. A state's shares are of its weight inside VASP's PAW spheres, and another division would give other shares.", "zero_of_the_shifts": "The blank only adds HfO₂ to HfO₂, which should shift nothing, yet its vacuum step lies 0.26 ± 0.05 V from that of the stack with no layer, for an unknown cause. So the zero of these shifts is unsure by about that much, and those from the blank were mostly more negative than the measured ones. This layer's mean shift is negative from the blank and positive from the stack with no layer, so the calculation doesn't show which way it moves a threshold.", "threshold_shift_of_all_cells_V": {"mean": -0.202, "standard_error": 0.063, "cells": 128, "mean_from_the_stack_with_no_layer": 0.063}, "r2SCAN": {"vacuum_step_hafnia_less_silica_eV": -0.674, "slab_gap_eV": 3.37, "highest_filled_state_shares": {"Si": 0.0, "O": 0.92, "Hf": 0.08, "Zr": 0.0, "Gd": 0.0}, "lowest_empty_state_shares": {"Si": 0.0, "O": 0.12, "Hf": 0.88, "Zr": 0.0, "Gd": 0.0}, "threshold_shift_V": -0.486, "largest_force_left_eV_per_angstrom": 0.278, "dopants": {"Gd": {"effective_coordination_number": 5.16, "oxygen_bond_angstrom": 2.3, "share_of_its_oxygens_on_Si": 0.53, "share_of_its_oxygens_on_Hf": 0.41}, "Zr": {"effective_coordination_number": 5.17, "oxygen_bond_angstrom": 2.075, "share_of_its_oxygens_on_Si": 0.5, "share_of_its_oxygens_on_Hf": 0.45}}, "Si_O_Si_bridges": 38, "oxygens_on_one_Si": 20, "O_O_bonds": 0}, "structure_from_the_learned_potentials": {"cell_angstrom": [10.5, 10.5, 30.0], "elements": "Si Si O O Si O Si O Si Si O O O O O O Si O O Si O O Si O O O O O Si O O O O Si O O Si Si O O Si O Si Si O O Si Si O O O O O O Si O O O O O O O Si O O Si O Si Si O O Si O O O O O O Hf O Hf O O O Hf O O O O O O O Hf O O Hf O O O Hf O Hf Hf Hf Hf O Hf O Hf Hf O Hf O O O O O Hf O O Hf Hf O O Hf Hf O O O O O O O O O Hf Hf O O O Hf O Hf Hf O Zr O O O Zr Zr Zr O O O O O O Gd Gd Gd O O Gd O O", "tags": "0101000011100001110111100100111111100110000111000101011000111001111011102221111221112111112212221111212212212112212121122121211112111222112111121111111111111111111111", "positions_angstrom": [[4.026, 0.804, 6.433], [5.413, 4.77, 16.094], [7.85, 9.579, 5.587], [7.939, 5.746, 10.127], [6.425, 9.243, 6.344], [7.815, 1.216, 8.8], [9.622, 6.257, 6.262], [5.628, 2.714, 9.08], [5.119, 9.016, 10.193], [2.589, 2.4, 11.097], [9.592, 4.419, 16.036], [0.784, 2.546, 5.742], [5.471, 4.987, 5.793], [0.204, 5.222, 5.562], [9.85, 6.064, 7.881], [6.223, 7.773, 10.013], [6.368, 1.428, 9.791], [1.758, 9.642, 9.5], [6.724, 6.075, 7.854], [6.56, 6.279, 9.454], [0.157, 4.432, 10.061], [1.602, 5.448, 12.097], [0.509, 4.386, 11.635], [9.876, 7.841, 5.915], [8.093, 5.905, 5.752], [5.54, 0.015, 9.642], [2.8, 4.302, 5.681], [1.184, 4.244, 7.754], [8.434, 5.939, 11.664], [6.314, 1.701, 11.401], [1.473, 6.696, 9.225], [3.276, 1.242, 11.904], [9.93, 7.62, 16.477], [4.656, 3.97, 9.394], [5.416, 5.253, 10.046], [3.598, 0.368, 7.966], [8.024, 10.09, 8.71], [2.198, 8.087, 9.874], [4.955, 9.427, 11.747], [4.524, 2.376, 6.277], [1.084, 0.961, 6.045], [5.212, 10.276, 5.96], [9.383, 9.387, 6.156], [8.662, 8.958, 11.772], [9.194, 7.379, 11.632], [3.623, 3.635, 10.662], [1.238, 4.073, 6.143], [2.177, 0.593, 8.755], [4.113, 4.438, 7.934], [0.863, 9.676, 15.309], [6.049, 7.687, 5.946], [3.817, 8.232, 9.563], [2.629, 0.649, 5.564], [8.334, 9.56, 10.263], [7.305, 0.883, 15.701], [6.734, 9.429, 7.947], [9.28, 9.691, 7.762], [1.032, 0.646, 7.633], [7.189, 5.559, 12.649], [9.507, 4.746, 12.182], [2.041, 7.935, 11.5], [10.432, 10.447, 5.464], [4.257, 4.004, 6.376], [7.403, 8.671, 12.79], [1.227, 2.931, 11.903], [2.325, 6.809, 12.633], [9.659, 9.782, 12.764], [0.467, 5.274, 8.774], [0.161, 7.228, 17.873], [6.849, 4.091, 19.153], [4.241, 9.866, 14.198], [6.55, 6.152, 6.26], [5.42, 9.89, 23.725], [7.886, 8.47, 22.382], [2.871, 10.013, 23.838], [3.773, 8.783, 17.04], [1.74, 7.122, 14.105], [0.071, 1.033, 21.737], [9.502, 2.804, 17.268], [10.394, 10.041, 23.881], [9.722, 1.467, 23.528], [4.091, 5.065, 15.195], [10.467, 5.023, 21.627], [7.414, 6.466, 20.347], [9.489, 4.804, 23.395], [9.28, 2.606, 13.705], [2.222, 10.134, 20.066], [4.615, 7.407, 19.103], [8.826, 2.778, 20.885], [2.228, 3.189, 17.462], [2.982, 6.671, 23.766], [7.91, 4.618, 22.211], [2.464, 1.421, 19.008], [0.486, 3.13, 23.674], [8.355, 6.496, 23.856], [6.642, 10.075, 22.155], [6.548, 4.672, 14.946], [1.525, 4.234, 14.794], [5.291, 5.262, 21.607], [1.816, 4.625, 18.877], [5.45, 1.414, 21.919], [2.798, 8.289, 19.365], [4.125, 8.353, 23.276], [1.815, 3.126, 22.149], [8.27, 8.354, 19.683], [2.638, 8.38, 21.862], [1.527, 10.076, 22.232], [7.778, 2.448, 16.072], [4.177, 1.167, 23.529], [9.193, 1.027, 20.011], [1.904, 6.603, 19.974], [9.547, 8.146, 23.433], [0.295, 6.556, 23.737], [4.432, 1.58, 18.969], [2.716, 4.918, 21.921], [9.373, 6.225, 14.283], [5.703, 1.857, 24.536], [6.07, 2.179, 18.086], [1.132, 5.968, 17.381], [8.573, 3.076, 24.237], [6.851, 6.445, 22.338], [8.705, 4.576, 20.136], [7.961, 0.986, 22.807], [7.657, 10.215, 20.379], [4.245, 5.054, 23.43], [5.404, 5.54, 19.535], [10.445, 1.546, 16.111], [2.122, 0.34, 17.363], [7.105, 8.429, 18.203], [3.401, 3.131, 23.599], [0.136, 8.332, 21.82], [5.403, 8.43, 21.644], [8.57, 10.305, 15.854], [5.474, 6.883, 23.712], [2.655, 1.262, 22.007], [1.609, 6.58, 22.167], [5.571, 7.941, 17.155], [8.099, 1.833, 18.506], [5.933, 4.409, 24.216], [0.171, 1.408, 18.629], [2.988, 3.18, 15.498], [5.69, 5.873, 17.263], [0.09, 10.286, 17.179], [6.762, 2.924, 23.297], [9.65, 6.896, 19.081], [2.806, 9.997, 15.615], [3.77, 4.668, 19.117], [5.042, 3.323, 16.749], [3.955, 6.544, 12.735], [0.561, 5.915, 15.299], [8.503, 4.238, 14.341], [5.06, 0.965, 12.934], [10.095, 4.154, 18.766], [2.072, 1.886, 9.659], [1.217, 8.458, 18.085], [9.557, 9.662, 18.848], [6.635, 0.805, 14.236], [6.168, 0.593, 16.857], [5.12, 4.676, 13.061], [8.629, 8.364, 14.732], [0.172, 1.027, 13.96], [2.402, 1.383, 14.842], [6.459, 7.952, 15.361], [5.389, 8.166, 13.425], [4.474, 2.773, 13.792], [1.746, 3.014, 20.129]]}, "structure_after_r2SCAN": {"cell_angstrom": [10.5, 10.5, 30.0], "elements": "Si Si O O Si O Si O Si Si O O O O O O Si O O Si O O Si O O O O O Si O O O O Si O O Si Si O O Si O Si Si O O Si Si O O O O O O Si O O O O O O O Si O O Si O Si Si O O Si O O O O O O Hf O Hf O O O Hf O O O O O O O Hf O O Hf O O O Hf O Hf Hf Hf Hf O Hf O Hf Hf O Hf O O O O O Hf O O Hf Hf O O Hf Hf O O O O O O O O O Hf Hf O O O Hf O Hf Hf O Zr O O O Zr Zr Zr O O O O O O Gd Gd Gd O O Gd O O", "tags": "0101000011100001110111100100111111100110000111000101011000111001111011102221111221112111112212221111212212212112212121122121211112111222112111121111111111111111111111", "positions_angstrom": [[4.026, 0.804, 6.433], [5.747, 4.785, 15.873], [7.85, 9.579, 5.587], [8.026, 5.835, 10.064], [6.425, 9.243, 6.344], [7.815, 1.216, 8.8], [9.622, 6.257, 6.262], [5.628, 2.714, 9.08], [5.111, 9.027, 10.141], [2.647, 2.417, 11.094], [9.978, 4.391, 15.959], [0.784, 2.546, 5.742], [5.471, 4.987, 5.793], [0.204, 5.222, 5.562], [9.85, 6.064, 7.881], [6.221, 7.784, 9.986], [6.386, 1.434, 9.773], [1.76, 9.646, 9.488], [6.724, 6.075, 7.854], [6.607, 6.301, 9.444], [0.156, 4.428, 10.055], [1.46, 5.509, 12.138], [0.442, 4.381, 11.642], [9.876, 7.841, 5.915], [8.093, 5.905, 5.752], [5.543, 0.033, 9.618], [2.8, 4.302, 5.681], [1.184, 4.244, 7.754], [8.46, 6.085, 11.614], [6.36, 1.725, 11.371], [1.484, 6.687, 9.198], [3.296, 1.263, 11.948], [10.259, 7.572, 16.329], [4.686, 3.981, 9.38], [5.508, 5.219, 10.054], [3.598, 0.368, 7.966], [8.024, 10.09, 8.71], [2.213, 8.085, 9.822], [4.971, 9.397, 11.701], [4.524, 2.376, 6.277], [1.084, 0.961, 6.045], [5.212, 10.276, 5.96], [9.383, 9.387, 6.156], [8.846, 9.066, 11.714], [9.321, 7.46, 11.612], [3.68, 3.663, 10.67], [1.238, 4.073, 6.143], [2.177, 0.593, 8.755], [4.113, 4.438, 7.934], [1.174, 9.674, 15.179], [6.049, 7.687, 5.946], [3.826, 8.245, 9.472], [2.629, 0.649, 5.564], [8.4, 9.585, 10.224], [7.632, 0.948, 15.536], [6.734, 9.429, 7.947], [9.28, 9.691, 7.762], [1.032, 0.646, 7.633], [7.094, 6.029, 12.471], [9.386, 4.764, 12.103], [2.093, 7.936, 11.442], [10.432, 10.447, 5.464], [4.257, 4.004, 6.376], [7.589, 8.896, 12.734], [1.284, 2.973, 11.867], [2.406, 6.791, 12.542], [9.94, 9.85, 12.612], [0.467, 5.274, 8.774], [0.546, 7.236, 17.707], [7.254, 4.117, 18.947], [4.578, 9.769, 14.158], [6.55, 6.152, 6.26], [5.834, 9.944, 23.488], [8.3, 8.525, 22.145], [3.284, 10.068, 23.601], [4.116, 8.8, 17.057], [1.981, 7.176, 14.049], [0.479, 1.081, 21.505], [9.911, 2.796, 17.169], [10.807, 10.096, 23.644], [10.136, 1.522, 23.291], [4.393, 5.097, 15.034], [10.884, 5.072, 21.403], [7.806, 6.501, 20.12], [9.903, 4.859, 23.158], [9.672, 2.63, 13.535], [2.614, 10.158, 19.848], [5.057, 7.407, 18.942], [9.215, 2.819, 20.691], [2.598, 3.194, 17.319], [3.395, 6.726, 23.528], [8.324, 4.673, 21.974], [2.829, 1.472, 18.823], [0.899, 3.184, 23.437], [8.768, 6.551, 23.619], [7.055, 10.13, 21.918], [6.832, 4.63, 14.678], [1.863, 4.183, 14.661], [5.714, 5.291, 21.386], [2.232, 4.68, 18.704], [5.863, 1.469, 21.682], [3.223, 8.354, 19.082], [4.539, 8.408, 23.039], [2.229, 3.18, 21.912], [8.655, 8.381, 19.474], [3.052, 8.435, 21.625], [1.94, 10.131, 21.994], [8.184, 2.505, 15.889], [4.591, 1.222, 23.292], [9.549, 1.054, 19.839], [2.335, 6.656, 19.719], [9.961, 8.2, 23.196], [0.708, 6.611, 23.5], [4.79, 1.616, 18.792], [3.129, 4.973, 21.684], [9.618, 6.128, 14.201], [6.116, 1.912, 24.3], [6.424, 2.246, 17.951], [1.513, 5.974, 17.207], [8.986, 3.131, 24.0], [7.265, 6.5, 22.101], [9.104, 4.619, 19.938], [8.374, 1.041, 22.57], [8.009, 10.242, 20.134], [4.658, 5.109, 23.193], [5.808, 5.554, 19.334], [10.806, 1.557, 15.954], [2.459, 0.35, 17.224], [7.544, 8.407, 17.952], [3.815, 3.186, 23.362], [0.554, 8.377, 21.6], [5.818, 8.49, 21.42], [8.877, 10.356, 15.649], [5.887, 6.938, 23.475], [3.069, 1.317, 21.77], [2.022, 6.635, 21.93], [5.938, 7.936, 17.018], [8.472, 1.86, 18.342], [6.347, 4.464, 23.979], [0.535, 1.439, 18.485], [3.343, 3.173, 15.364], [6.079, 5.879, 17.045], [0.45, 10.325, 17.019], [7.176, 2.978, 23.06], [10.052, 6.925, 18.936], [3.131, 9.92, 15.528], [4.184, 4.686, 18.903], [5.41, 3.344, 16.567], [4.001, 6.426, 12.517], [0.856, 5.863, 15.169], [8.808, 4.125, 14.355], [5.184, 0.92, 12.95], [10.501, 4.182, 18.605], [2.139, 1.895, 9.654], [1.582, 8.485, 17.867], [9.943, 9.692, 18.682], [6.852, 0.936, 14.125], [6.552, 0.678, 16.745], [5.273, 4.637, 12.757], [8.906, 8.343, 14.627], [0.583, 1.028, 13.757], [2.845, 1.315, 14.791], [6.745, 7.926, 15.209], [5.671, 7.997, 13.225], [4.682, 2.786, 13.686], [2.145, 3.071, 19.925]]}, "run_times": ["melt and quench of 2 cells with the learned potential PET-MAD, 64 runs (166 atoms): 2,068 to 4,930 s each on 4 vCPUs (AMD EPYC, Intel Xeon).", "r²SCAN relaxation in VASP, 128 runs (166 atoms): 1,004 to 11,550 s each on 16 vCPUs (AMD EPYC, Intel Xeon).", "HSE06 single point in VASP, 4 runs (166 atoms): 1,607 to 2,056 s each on 16 vCPUs (AMD EPYC, Intel Xeon)."]}